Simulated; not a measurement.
{"formula": "NaNp2F9", "space_group": "Pnma", "property": "relaxed structure and formation energy", "method": {"name": "r²SCAN", "program": "dft", "known_error": "On compounds of Pa to Cm in our tests, with or without rVV10, it missed over 50 measured formation enthalpies by 0.07 to 0.08 eV per atom and 147 volumes by 2.2% on average."}, "notes": ["The values with spin–orbit coupling rest on a further run, with no atom moved and the spins started along c. All the others leave it out. With Pa to Cm we haven't tested the coupling's effect on the formation energy against measurement, and it can differ much between functionals and between programs.", "The hull is built from a list of measured and predicted phases of these elements, in the same method. Most of those were relaxed by a learned potential and then loosely by DFT, which in a few left the potential's cell as it was.", "In our tests the cohesive energies of Th to Cm missed by up to 1 eV per atom.", "A label such as F1 counts that element's sites, in the structure's order.", "The formation energy is relative to bcc Na, α-Np and F₂ molecules.", "A partly filled 5f shell has several states in r²SCAN, and a calculation can end in one that is up to 0.1 eV per atom above the lowest, with another gap and another ranking of the magnetic orders.", "The moments on neptunium are the spins alone, without the orbital moment, which opposes the spin and is usually as large or larger. The real moments on neptunium, and their order, may be quite different, or they may vanish.", "Neptunium has no stable isotope, so this crystal is radioactive.", "With spin–orbit coupling a gap in r²SCAN is usually too narrow, so it needn't be nearer the real one than the gap without.", "r²SCAN can choose the wrong magnetic order, or give one to a crystal that really has none."], "caution": "Some of these results are doubtful; see the notes after them.", "structure": {"cell": {"a": 8.678, "b": 11.163, "c": 6.864}, "sites": [["Na", "4c", 0.1128, 0.25, 0.213], ["Np", "8d", 0.167, 0.0486, 0.6692], ["F", "4c", 0.1664, 0.25, 0.659], ["F", "8d", 0.0044, 0.6049, 0.5781], ["F", "8d", 0.0742, 0.5775, 0.2039], ["F", "8d", 0.1993, 0.1028, 0.9854], ["F", "8d", 0.216, 0.6103, 0.8627]], "relaxed_in": "r²SCAN", "before_relaxation": {"source": "a measured one from the Crystallography Open Database", "space_group": "Pnma", "cell": {"a": 8.617, "b": 11.274, "c": 6.955}, "sites": [["Na", "4c", 0.0363, 0.25, 0.1419], ["Np", "8d", 0.174, 0.0496, 0.6544], ["F", "4c", 0.173, 0.25, 0.6625], ["F", "8d", 0.0046, 0.5995, 0.5759], ["F", "8d", 0.0664, 0.5801, 0.1984], ["F", "8d", 0.2078, 0.0976, 0.9731], ["F", "8d", 0.2143, 0.6083, 0.8578]]}}, "values": {"formation_energy_eV_per_atom": -3.868, "energy_above_hull_meV_per_atom": 0, "cohesive_energy_eV_per_atom": 5.34, "band_gap_eV": 1.42, "gap_is_direct": true, "least_direct_gap_eV": 1.42, "density_g_per_cm3": 6.67, "volume_Å3_per_atom": 13.85, "magnetic_order": "ferromagnetic", "kind_of_order_is_decided_in_this_method": false, "net_moment_μB_per_formula_unit": 6.0, "formation_energy_with_spin_orbit_eV_per_atom": -3.867, "band_gap_with_spin_orbit_eV": 1.25, "dimensions_of_bonding": 3, "is_polar": false, "nearest_neighbours_Å": {"Np–F": 2.25, "Na–F": 2.39}, "neighbours": {"Na": "6 F at 2.39 Å [1 more F at 3.10 Å]", "Np": "9 F at 2.25 to 2.44 Å", "F1 and F3": "2 Np at 2.25 to 2.29 Å (157 to 176° apart)", "F2, F4 and F5": "2 Np at 2.26 to 2.44 Å and 1 Na at 2.39 Å"}, "shortest_distances_of_other_pairs_Å": {"Na–Np": 3.85, "Np–Np": 3.87}, "lowest_mixture_of_other_formulas": [{"formula": "NpF4", "space_group": "C2/c", "share_of_atoms": 0.625, "formation_energy_eV_per_atom": -4.0, "structure_is_from": "OQMD"}, {"formula": "Na2NpF6", "space_group": "Immm", "share_of_atoms": 0.375, "formation_energy_eV_per_atom": -3.605, "structure_is_from": "our own calculations"}], "energy_above_that_mixture_meV_per_atom": -15}, "measured": ["Measured at an unlisted temperature: a = 8.617 Å, b = 11.274 Å and c = 6.955 Å (Cousson et al., Acta Crystallographica B 38, 1801, 1982; COD 2106862). The relaxed volume is 1.6% smaller. In the measured cell, the relaxed fractional coordinates put the farthest atom 0.82 Å from its measured place.", "Measured: volume 14.08 Å³/atom (diffraction)."], "notes_on_the_results": {"notes": ["DFT reaches this structure both by itself and after a learned potential has taken the relaxation's first steps. No distortion of lower symmetry was looked for, except any that an order of spins or orbitals brings, so the crystal may be unstable against one.", "The crystal's relaxation moved far from the starting structure.", "Through its 6 F, Na shares edges with 4 Np, and corners with 4 Np. Through its 9 F, Np shares edges with 2 Na and 3 Np, and corners with 2 Na and 3 Np.", "Another structure of this formula, one built by analogy with a form of NaU₂F₉, in space group Cc, is level with the crystal, and has nearly the same volume.", "The magnetic order is undecided, since the lowest states are too close to rank with confidence.", "The gap depends on the order: in r²SCAN and on the same k-points, another state, with opposed spins and no net moment, has a gap that is 0.15 eV wider.", "The band gap is direct, at Γ. Both edges of the gap belong to the majority spin. r²SCAN puts the filled 5f levels of neptunium too high and the empty ones too low, so the real gap may be much wider than r²SCAN's, as it was by 1.5 to 2 eV in our tests of three dioxides.", "Its band edges weren't searched for again with spin–orbit coupling, so its gap with that may be too wide."]}, "run_times": {"relaxation_and_ground_state": ["The learned potential PET-OMat, first guess at the structure, which DFT may not use (48 atoms): 11 s on 4 vCPUs (AMD EPYC).", "r²SCAN single point, 45 runs (spin-polarised): from 40 s to 7.2 min (both of those: 48 atoms, 12 k-points, light settings) on 16 vCPUs, summing to 1.7 h.", "r²SCAN single point (48 atoms, 12 k-points, light settings): 59 s on 4 vCPUs (AMD EPYC).", "r²SCAN relaxation, 2 runs (48 atoms, spin-polarised): 8.0 min (12 k-points, 14 steps) and 14 min (18 k-points, 15 steps) on 16 vCPUs (AMD EPYC).", "r²SCAN single point with band energies, 3 runs (48 atoms, spin-polarised): from 66 s (12 k-points, bands at 15 k-points) to 3.4 min (72 k-points, bands at 41 k-points) on 16 vCPUs (AMD EPYC), summing to 7.5 min.", "r²SCAN+SOC single point with band energies (48 atoms, 12 k-points, bands at 15 k-points): 19 min on 16 vCPUs (AMD EPYC).", "Together these used 40 vCPU-hours."]}}